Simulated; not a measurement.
{"formula": "EuAg2SnSe4", "space_group": "I222", "property": "electric field gradients and quadrupole couplings", "method": {"name": "r²SCAN+rVV10", "program": "dft", "known_error": "In our tests on 74 crystals, none a known magnet or with a U, 83 quadrupole couplings lay typically 10% from the measured ones, but small ones can be far off, and in four salts with nearly degenerate d orbitals Fe's Mössbauer splittings were mostly 1.6 to 3 times too large."}, "notes": ["The gradients are for atoms at rest. Vzz is the tensor's principal value of largest size. A coupling is the size of eQVzz/h, for the isotope's tabulated quadrupole moment Q (Stone, IAEA, INDC(NDS)-0833, 2021).", "Spin–orbit coupling is left out, which can move the gradients at and beside Eu and Sn. In our tests it moved some heavy elements' by next to nothing, and Bi's in Bi₂Se₃ by over half.", "We haven't compared a gradient at Eu with measurement, so the known error doesn't cover it.", "The gradients are those of the magnetic state, whose order, uneven filling of the orbitals or slight distortion can give a site a gradient or an asymmetry that the structure's symmetry forbids. Where it makes a site's atoms differ, the largest is given. An NQR line leaves out the hyperfine field of that order, which would split it.", "The remaining notes are on the crystal's structure and ground state.", "r²SCAN can make the volume of a compound of divalent Eu 5% too small.", "r²SCAN puts europium's filled 4f states too high, so the real gap may be much wider than r²SCAN's.", "r²SCAN+rVV10 can choose the wrong magnetic order, or give one to a crystal that really has none."], "caution": "Some of these results are doubtful; see the notes after them.", "values": {"sites": {"Ag": {"Vzz_1e21_V_per_m2": -11.5, "asymmetry": 0.87}, "Eu": {"Vzz_1e21_V_per_m2": -3.99, "asymmetry": 0.1, "Vzz_axis": "along c", "isotope": "151Eu", "quadrupole_coupling_size_MHz": 87.2, "highest_NQR_line_MHz": 26.1}, "Sn": {"Vzz_1e21_V_per_m2": 1.3, "asymmetry": 0.45}, "Se": {"Vzz_1e21_V_per_m2": 25.6, "asymmetry": 0.62}}}, "structure": {"cell": {"a": 7.207, "b": 7.322, "c": 7.861}, "sites": [["Ag", "4i", 0, 0, 0.3139], ["Eu", "2b", 0.5, 0, 0], ["Sn", "2d", 0, 0.5, 0], ["Se", "8k", 0.2048, 0.2981, 0.1832]], "relaxed_in": "r²SCAN+rVV10", "starting_structure": "a calculated one, made by putting other elements into a structure from the Materials Project or the Crystallography Open Database and relaxing it with the learned potential PET-OMat"}, "ground_state": {"method": "r²SCAN+rVV10", "program": "dft", "energy_above_hull_meV_per_atom": 43, "magnetic_order": "antiferromagnetic", "kind_of_order_is_decided_in_this_method": false}, "notes_on_the_results": {"notes": ["Where the asymmetry is near 1, Vzz's sign and axis say little.", "The remaining notes are on the crystal's structure and ground state.", "The magnetic order is undecided, since the lowest states are too close to rank with confidence."]}, "run_times": {"this_property": ["r²SCAN+rVV10 single point with electric field gradients, 2 runs (16 atoms, spin-polarised): 88 s (240 k-points) and 3.1 min (490 k-points) on 16 vCPUs (Intel Xeon)."]}}